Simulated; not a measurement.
{"formula": "Ni2Zn", "space_group": "P-3m1", "property": "plasma frequency and Fermi velocity", "method": {"name": "r²SCAN", "program": "The DFT code and BoltzTraP2 26.3.1", "known_error": "In our tests on 28 metals, its plasma frequencies missed the measured ones by 13% in the median and were mostly too high, most of all in the magnets Fe and FeSn, at 1.7 and 2.6 times the measured."}, "notes": ["BoltzTraP2 interpolated the bands from 394 irreducible k-points. The sums over the Fermi surface are at 300 K, without spin–orbit coupling. The plasma frequency is Drude's, unscreened. All electrons are taken to have one mean free path λ, which isn't calculated. Correlations that make electrons heavier are left out.", "These are the figures of the magnetic order that is given, and can change much with that order."], "caution": "The crystal's structure or ground state is in some doubt; see the notes after the results.", "structure": {"cell": {"a": 3.977, "c": 4.884}, "sites": [["Ni", "1a", 0, 0, 0], ["Ni", "1b", 0, 0, 0.5], ["Ni", "2d", "1/3", "2/3", 0.1674], ["Zn", "2d", "1/3", "2/3", 0.6764]], "relaxed_in": "r²SCAN", "starting_structure": "a calculated one from the Alexandria database"}, "values": {"plasma_frequency_eV": 3.35, "rms_fermi_velocity_1e5_m_per_s": 3.4, "resistivity_times_mean_free_path_1e-16_ohm_m2": 16.3, "lowest_plasma_frequency_eV": 3.28, "highest_plasma_frequency_eV": 3.49, "resistivity_times_mean_free_path_along_best_axis_1e-16_ohm_m2": 14.4, "resistivity_times_mean_free_path_along_worst_axis_1e-16_ohm_m2": 17.4, "spin_polarisation_of_current_percent": 40}, "ground_state": {"method": "r²SCAN", "program": "dft", "energy_above_hull_meV_per_atom": 44, "magnetic_order": "ferromagnetic", "kind_of_order_is_decided_in_this_method": false}, "notes_on_the_results": {"notes": ["The plasma frequency is 3.28 eV in the ab plane and 3.49 along c, with a root mean square of 3.35.", "The resistivity times λ is 17.4 × 10⁻¹⁶ Ω m² in the ab plane and 14.4 along c, with a harmonic mean of 16.3.", "The mean plasma frequency is 2.81 eV for the majority spin and 1.83 eV for the minority spin, which add in squares. In these sums the two spins have 0.21 and 0.21 states per eV and atom, with root-mean-square velocities of 4.02 and 2.63 × 10⁵ m/s. With one relaxation time, the current's spin polarisation is 40%, in favour of the majority spin.", "The remaining notes are on the crystal's structure and ground state.", "Another structure of this formula, one built by analogy with a form of Pd₂Zn, in space group Pnma, lies 16 meV per atom below the crystal.", "The magnetic order is undecided, since the lowest states are too close to rank with confidence. DFT often gives a metal weak moments that the real one lacks, so this one's may not be real."]}, "run_times": {"this_property": ["r²SCAN single point with band energies, 3 runs (6 atoms, 1,920 k-points, spin-polarised): from 12 s (bands at 131 k-points) to 29 s (bands at 320 k-points) on 16 vCPUs, summing to 56 s.", "BoltzTraP2, band interpolation and Boltzmann transport, 2 runs (6 atoms, 14 bands): 10 s (131 irreducible k-points) and 12 s (394 irreducible k-points) on 4 vCPUs (AMD EPYC).", "Together these used 16 vCPU-minutes."]}}